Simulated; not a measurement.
{"formula": "Mn2ScO6", "space_group": "P-31m", "property": "magnetic ordering temperature, exchange couplings and magnons", "method": {"name": "r²SCAN linear response, with a classical Monte Carlo", "program": "The DFT code and UppASD 6.0.2"}, "notes": ["The spins are turned slightly, with all the electrons free to relax, and the energy is mapped on E = −Σ J e·e over pairs of unit vectors, so a positive J favours parallel spins.", "The response leaves out the U with which the crystal was relaxed.", "The Curie–Weiss temperature is much rougher than an ordering temperature, and can have the wrong sign where couplings compete.", "A coupling's neighbours are the number of such pairs that an atom of its first site has, on average.", "The remaining notes are on the crystal's structure and ground state.", "r²SCAN+U can choose the wrong magnetic order, or give one to a crystal that really has none."], "caution": "Some of these results are doubtful; see the notes after them.", "structure": {"cell": {"a": 4.874, "c": 4.491}, "sites": [["Mn", "2c", "1/3", "2/3", 0], ["Sc", "1b", 0, 0, 0.5], ["O", "6k", 0.3553, 0, 0.2279]], "relaxed_in": "r²SCAN+U (U = 1.7 eV on Mn)", "starting_structure": "a calculated one from the Alexandria database"}, "values": {"curie_temperature_K": 286, "mean_field_temperature_K": 329, "curie_weiss_temperature_K": 329, "model_keeps_the_order": true, "magnon_bandwidth_meV": 91, "spin_wave_stiffness_meV_Å2": 282, "exchange_stiffness_pJ_per_m": 6.1, "mean_spins_with_what_they_induce_μB": {"Mn": 2.5}, "chief_couplings": [{"pair": "Mn–Mn", "distance_Å": 2.81, "neighbours": 3, "J_meV": 2.4}, {"pair": "Mn–Mn", "distance_Å": 4.49, "neighbours": 2, "J_meV": 8.2}, {"pair": "Mn–Mn", "distance_Å": 4.87, "neighbours": 6, "J_meV": 5.2}, {"pair": "Mn–Mn", "distance_Å": 5.3, "neighbours": 6, "J_meV": 3.0}, {"pair": "Mn–Mn", "distance_Å": 5.63, "neighbours": 3, "J_meV": 0.46}, {"pair": "Mn–Mn", "distance_Å": 6.63, "neighbours": 6, "J_meV": 1.4}, {"pair": "Mn–Mn", "distance_Å": 6.63, "neighbours": 6, "J_meV": 0.1}]}, "ground_state": {"method": "r²SCAN+U", "program": "dft", "energy_above_hull_meV_per_atom": 82, "magnetic_order": "ferromagnetic"}, "notes_on_the_results": {"notes": ["An oxide or a halide without a gap is often a false metal, whose couplings can be far from the real crystal's.", "In this calculation it is a metal.", "All of one atom's couplings add up to: Mn +85.0 meV. The model fades them out between 12 and 24 Å, and each sum is of the faded ones, though the chief couplings are given whole.", "In the model this order is stable against every small turn, so no spiral, canting or other order lies lower.", "The magnons are from linear spin-wave theory without anisotropy. Their stiffness is the geometric mean of three principal values that run from 250 to 350 meV Å². The higher magnons would be broadened by the electrons' spin flips.", "The response is on a k-mesh of 1,100 points, with a smearing of 0.1 eV.", "A metal's distant couplings converge slowly. In our test on 142 metals of up to 16 atoms, by the force theorem, a k-mesh 1.5 times as fine, with the couplings faded out by 36 Å, changed the mean-field temperature by a median 1%. It changed those stiffnesses and magnon speeds that we would give as values by a median 3%, and one in ten by over 14%, and it reversed the order's stability against small turns in 9 of the metals.", "The remaining notes are on the crystal's structure and ground state.", "The crystal comes out as a metal with its U, which suits insulators: a U favours moments, and an order of charges or orbitals that would open a gap can be missed."]}, "run_times": {"this_property": ["r²SCAN single point (9 atoms, 6×6×6 k-mesh, spin-polarised, light settings): 12 s on 4 vCPUs (AMD EPYC).", "r²SCAN single point with exchange couplings (9 atoms, 1,100 k-points, spin-polarised): 4.5 min on 4 vCPUs (Intel Xeon).", "UppASD, classical Heisenberg Monte Carlo temperature scan with the model's ground state and spin waves (2 spins and 1,258 couplings per cell, supercells of some thousands of spins): 3.7 min on 2 vCPUs (AMD EPYC).", "Together these used 26 vCPU-minutes."]}}